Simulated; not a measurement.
{"material": "amorphous Al₀.₅Si₀.₅O₁.₂₇N₀.₃₂ on monolayer MoSe₂", "family": "amorphous insulators on monolayer channels", "design": {"channel": "MoSe2", "host": "Si", "guest": "Al", "share": 0.5, "nitrogen": 0.2}, "what": "one cell of amorphous Al₀.₅Si₀.₅O₁.₂₇N₀.₃₂", "formula": "Al24N16O60Si24", "method": "Quenched from the melt with the learned potential PET-MAD, which also gave the vibrations, and relaxed with its cell in r²SCAN (our DFT code). The gap with vibrations is from one snapshot, so its difference from the gap at rest is noisy. A gap is at Γ. It passes over one filled level for every 20 anions, and up to as many empty ones that are spread over fewer than ten atoms. The optical permittivity is from r²SCAN in VASP.", "check_against_measurements": {"summary": "This method failed its check, against 20 barriers for holes by photoemission on MoS₂ and WS₂ of one or more layers. A change of insulator was 1.31 eV off (root mean square), where 0.5 was allowed and predicting no change gives 1.28. The values were 1.0 eV off, and the worst, one each of TiO₂ and ZnO, 2.5 eV. Three changes of channel on silica were 0.95 eV off, against 0.57. Six conduction edges by internal photoemission were from 0.4 eV too low to 1.4 eV too high. These figures are from before hydrogen was tethered to the anions in the melt. The channel's gap, which the barrier for electrons subtracts, is unchecked, as are the density, the permittivity and the bonds.", "properties": {}}, "caveats": ["By our own rule, a cell is partly crystallised if its cations' strongest Bragg peak is over half a perfect crystal's. Glassy ones have 0.15 to 0.4 of it, and some lie between.", "The hybrid's gaps of these glasses can miss those of real films by about 2 eV either way. Silica's is 9.9 eV against a measured 8.9 (Afanas'ev and Stesmans, 2000)."], "quench_ps": 13.8, "partly_crystallised": false, "density_g_cm3": 2.543, "optical_permittivity_zz": 2.608, "gap_ev": {"r2scan": 4.186, "hse06": 5.177, "dielectric_dependent_pbe0": 7.169, "dielectric_dependent_pbe0_with_vibrations": 7.409}, "cations": {"Al": {"anions_around": 4.083, "median_bond_angstrom": 1.816}, "Si": {"anions_around": 4.042, "median_bond_angstrom": 1.656}}, "largest_force_left_ev_angstrom": 0.02, "structure_from_learned_potential": {"lattice_angstrom": [[11.82, 0.0, 0.0], [0.0, 11.82, 0.0], [0.0, 0.0, 11.82]], "sites_fractional": [["Al", 0.3377, 0.4841, 0.7553], ["Al", 0.739, 0.7769, 0.3542], ["O", 0.4654, 0.9762, 0.757], ["Al", 0.4581, 0.2625, 0.4094], ["N", 0.37, 0.4066, 0.3985], ["O", 0.7515, 0.545, 0.8955], ["O", 0.5165, 0.0203, 0.5419], ["Si", 0.7781, 0.1161, 0.669], ["Si", 0.5366, 0.054, 0.6757], ["O", 0.9436, 0.0396, 0.374], ["Si", 0.4564, 0.4577, 0.5111], ["O", 0.3702, 0.1562, 0.1243], ["Al", 0.9966, 0.5188, 0.6133], ["N", 0.0363, 0.3726, 0.6492], ["N", 0.3545, 0.1547, 0.453], ["N", 0.1589, 0.3032, 0.4554], ["Al", 0.6538, 0.3459, 0.6239], ["Si", 0.1575, 0.7027, 0.7508], ["N", 0.3594, 0.7037, 0.0212], ["Si", 0.7071, 0.2793, 0.2797], ["O", 0.1795, 0.0165, 0.0763], ["O", 0.9487, 0.5853, 0.9981], ["O", 0.1364, 0.0907, 0.5251], ["O", 0.6715, 0.0415, 0.7069], ["Si", 0.3895, 0.0129, 0.4877], ["Si", 0.2704, 0.8477, 0.3341], ["O", 0.1642, 0.5121, 0.3513], ["O", 0.2253, 0.7586, 0.4259], ["Al", 0.1179, 0.7476, 0.5284], ["O", 0.2734, 0.639, 0.7958], ["O", 0.0745, 0.9886, 0.7596], ["Al", 0.4025, 0.8319, 0.0947], ["Al", 0.5134, 0.1497, 0.1682], ["O", 0.1765, 0.2295, 0.0393], ["O", 0.0278, 0.8085, 0.0966], ["Al", 0.8915, 0.8932, 0.5853], ["O", 0.5747, 0.1969, 0.0432], ["O", 0.9579, 0.5384, 0.2497], ["Si", 0.1433, 0.3236, 0.7266], ["Si", 0.0292, 0.539, 0.3629], ["O", 0.5048, 0.8172, 0.1948], ["O", 0.3521, 0.5895, 0.2188], ["O", 0.5258, 0.3351, 0.5289], ["Al", 0.9956, 0.8726, 0.818], ["O", 0.9448, 0.2239, 0.4991], ["Al", 0.433, 0.5247, 0.3132], ["O", 0.7566, 0.5667, 0.1179], ["Si", 0.025, 0.3338, 0.5107], ["O", 0.1936, 0.805, 0.6662], ["O", 0.3224, 0.1286, 0.8781], ["N", 0.0418, 0.8883, 0.5394], ["N", 0.7218, 0.417, 0.3149], ["O", 0.153, 0.9361, 0.3105], ["Si", 0.0863, 0.1358, 0.0723], ["O", 0.2058, 0.4306, 0.7778], ["Al", 0.8104, 0.5352, 0.2491], ["O", 0.1612, 0.6161, 0.0874], ["O", 0.1074, 0.226, 0.808], ["O", 0.3975, 0.5011, 0.6229], ["Al", 0.2879, 0.2861, 0.1118], ["Al", 0.3711, 0.21, 0.7712], ["Al", 0.8916, 0.0928, 0.2368], ["O", 0.4211, 0.5385, 0.8748], ["Si", 0.7064, 0.2223, 0.0219], ["O", 0.623, 0.8598, 0.3731], ["Si", 0.8679, 0.6632, 0.4876], ["Al", 0.0575, 0.6811, 0.0047], ["O", 0.0051, 0.6686, 0.4314], ["O", 0.5753, 0.4263, 0.969], ["O", 0.7525, 0.3178, 0.9348], ["O", 0.8254, 0.7982, 0.4883], ["N", 0.7673, 0.6189, 0.3912], ["O", 0.2986, 0.9735, 0.5803], ["O", 0.7613, 0.1071, 0.9735], ["N", 0.9755, 0.4584, 0.4649], ["O", 0.8315, 0.0386, 0.5555], ["N", 0.7851, 0.1709, 0.3368], ["O", 0.4108, 0.9436, 0.9967], ["O", 0.709, 0.4579, 0.5484], ["O", 0.643, 0.8834, 0.8918], ["Si", 0.8754, 0.0388, 0.0032], ["Si", 0.3793, 0.6722, 0.8877], ["N", 0.2681, 0.8052, 0.1908], ["Si", 0.8157, 0.6055, 0.0026], ["Si", 0.2779, 0.6638, 0.1317], ["Si", 0.6813, 0.5036, 0.4249], ["O", 0.0233, 0.1489, 0.1926], ["O", 0.8226, 0.7732, 0.2385], ["O", 0.3704, 0.3875, 0.0459], ["Si", 0.227, 0.388, 0.3594], ["Si", 0.5216, 0.9074, 0.2958], ["O", 0.8088, 0.7489, 0.9899], ["O", 0.8834, 0.6165, 0.6128], ["O", 0.8685, 0.8482, 0.7294], ["O", 0.4051, 0.3491, 0.8218], ["O", 0.2544, 0.245, 0.654], ["O", 0.5584, 0.2491, 0.2896], ["O", 0.8899, 0.9294, 0.9143], ["O", 0.2417, 0.3317, 0.2397], ["O", 0.4932, 0.1822, 0.6945], ["Al", 0.1611, 0.9524, 0.6353], ["Al", 0.8738, 0.8318, 0.1187], ["O", 0.75, 0.2596, 0.1487], ["N", 0.3909, 0.9204, 0.3719], ["Si", 0.2313, 0.1943, 0.5183], ["N", 0.5382, 0.5419, 0.4225], ["Al", 0.7748, 0.8421, 0.8672], ["O", 0.4579, 0.7603, 0.829], ["Al", 0.0727, 0.9912, 0.4272], ["Al", 0.5009, 0.8953, 0.8699], ["Si", 0.8623, 0.1309, 0.4476], ["Al", 0.1386, 0.8933, 0.1562], ["N", 0.0764, 0.7462, 0.8589], ["N", 0.8648, 0.9844, 0.1331], ["O", 0.7349, 0.2257, 0.6032], ["O", 0.6428, 0.3986, 0.7584], ["O", 0.8809, 0.1254, 0.7527], ["Al", 0.0127, 0.1204, 0.8183], ["N", 0.9931, 0.1098, 0.9699], ["Si", 0.6841, 0.4252, 0.8835], ["O", 0.1054, 0.6267, 0.6397], ["Si", 0.4453, 0.4135, 0.939], ["Al", 0.3185, 0.068, 0.0079], ["O", 0.5463, 0.0292, 0.2404]]}, "structure_after_r2scan": {"lattice_angstrom": [[11.71, 0.125, 0.165], [0.125, 11.913, -0.248], [0.165, -0.248, 11.737]], "sites_fractional": [["Al", 0.3308, 0.4798, 0.7575], ["Al", 0.742, 0.7786, 0.3546], ["O", 0.4677, 0.9666, 0.7515], ["Al", 0.4575, 0.26, 0.4095], ["N", 0.3715, 0.4054, 0.4006], ["O", 0.7577, 0.5359, 0.8937], ["O", 0.5203, 0.0168, 0.5381], ["Si", 0.7765, 0.1183, 0.6758], ["Si", 0.531, 0.0519, 0.6745], ["O", 0.9334, 0.0438, 0.3827], ["Si", 0.4584, 0.4562, 0.5114], ["O", 0.3708, 0.1536, 0.1174], ["Al", 0.9938, 0.5268, 0.6155], ["N", 0.0277, 0.3825, 0.6541], ["N", 0.3554, 0.155, 0.4555], ["N", 0.1591, 0.3043, 0.46], ["Al", 0.6622, 0.3449, 0.6136], ["Si", 0.1629, 0.7063, 0.7459], ["N", 0.3676, 0.7011, 0.0172], ["Si", 0.706, 0.2798, 0.281], ["O", 0.1801, 0.0153, 0.0767], ["O", 0.9573, 0.5861, 0.9874], ["O", 0.1343, 0.0922, 0.5261], ["O", 0.6643, 0.0567, 0.7146], ["Si", 0.3914, 0.0148, 0.487], ["Si", 0.2714, 0.8504, 0.3318], ["O", 0.1671, 0.509, 0.3555], ["O", 0.2286, 0.7594, 0.4196], ["Al", 0.1197, 0.7491, 0.5239], ["O", 0.2778, 0.6397, 0.7891], ["O", 0.074, 0.9951, 0.7614], ["Al", 0.4064, 0.8313, 0.0888], ["Al", 0.5132, 0.1499, 0.1648], ["O", 0.1693, 0.2294, 0.0465], ["O", 0.0305, 0.8112, 0.0964], ["Al", 0.8926, 0.8947, 0.5867], ["O", 0.5758, 0.204, 0.044], ["O", 0.9631, 0.5293, 0.2483], ["Si", 0.1295, 0.3322, 0.735], ["Si", 0.0299, 0.5353, 0.3635], ["O", 0.5123, 0.8209, 0.1836], ["O", 0.3557, 0.5915, 0.2179], ["O", 0.5312, 0.3337, 0.5261], ["Al", 0.0016, 0.8775, 0.8184], ["O", 0.946, 0.2274, 0.502], ["Al", 0.4286, 0.5257, 0.3163], ["O", 0.7648, 0.5647, 0.1154], ["Si", 0.0216, 0.3378, 0.5144], ["O", 0.1948, 0.8075, 0.6623], ["O", 0.3123, 0.1239, 0.8767], ["N", 0.0434, 0.8905, 0.5375], ["N", 0.7213, 0.419, 0.309], ["O", 0.1519, 0.9381, 0.3118], ["Si", 0.0837, 0.1339, 0.0789], ["O", 0.1962, 0.4362, 0.7869], ["Al", 0.8146, 0.5313, 0.2459], ["O", 0.167, 0.6191, 0.0819], ["O", 0.0911, 0.2403, 0.8181], ["O", 0.3953, 0.4964, 0.6263], ["Al", 0.2871, 0.2832, 0.1088], ["Al", 0.3549, 0.2079, 0.7718], ["Al", 0.8852, 0.0937, 0.2469], ["O", 0.419, 0.5331, 0.872], ["Si", 0.71, 0.2198, 0.0231], ["O", 0.6248, 0.8646, 0.3661], ["Si", 0.8657, 0.6654, 0.4888], ["Al", 0.0631, 0.6838, 0.0008], ["O", 0.0046, 0.667, 0.4312], ["O", 0.5741, 0.4247, 0.9622], ["O", 0.7586, 0.3155, 0.9418], ["O", 0.8235, 0.8005, 0.4904], ["N", 0.7663, 0.6206, 0.3913], ["O", 0.3001, 0.9791, 0.5826], ["O", 0.7599, 0.1013, 0.9707], ["N", 0.974, 0.4606, 0.4668], ["O", 0.8328, 0.0374, 0.565], ["N", 0.7775, 0.1768, 0.3475], ["O", 0.4109, 0.938, 0.9892], ["O", 0.7093, 0.4598, 0.5446], ["O", 0.6468, 0.8786, 0.8846], ["Si", 0.873, 0.0358, 0.0101], ["Si", 0.3852, 0.6689, 0.881], ["N", 0.2713, 0.8064, 0.1876], ["Si", 0.822, 0.6029, 0.9985], ["Si", 0.284, 0.6638, 0.1284], ["Si", 0.6799, 0.5071, 0.423], ["O", 0.0202, 0.1437, 0.2023], ["O", 0.8314, 0.7704, 0.2393], ["O", 0.3675, 0.3856, 0.0449], ["Si", 0.229, 0.3846, 0.3645], ["Si", 0.5244, 0.9107, 0.2885], ["O", 0.8094, 0.7448, 0.989], ["O", 0.8789, 0.6247, 0.6152], ["O", 0.8744, 0.8504, 0.7305], ["O", 0.3967, 0.3451, 0.8206], ["O", 0.242, 0.246, 0.6602], ["O", 0.5571, 0.2507, 0.2868], ["O", 0.8927, 0.923, 0.9223], ["O", 0.2471, 0.325, 0.2436], ["O", 0.4761, 0.1758, 0.6906], ["Al", 0.1609, 0.9553, 0.6333], ["Al", 0.8747, 0.8336, 0.1202], ["O", 0.7575, 0.2469, 0.1515], ["N", 0.3917, 0.9222, 0.3679], ["Si", 0.2277, 0.1947, 0.5212], ["N", 0.5349, 0.5427, 0.425], ["Al", 0.7815, 0.836, 0.8677], ["O", 0.4663, 0.751, 0.82], ["Al", 0.0651, 0.9962, 0.4289], ["Al", 0.5048, 0.8871, 0.861], ["Si", 0.8487, 0.1422, 0.4629], ["Al", 0.14, 0.8955, 0.1564], ["N", 0.0817, 0.7523, 0.8583], ["N", 0.8561, 0.9854, 0.1396], ["O", 0.7435, 0.2176, 0.5877], ["O", 0.6592, 0.3803, 0.7559], ["O", 0.876, 0.1366, 0.7604], ["Al", 0.0081, 0.1271, 0.8258], ["N", 0.9902, 0.1068, 0.9772], ["Si", 0.6911, 0.4173, 0.8831], ["O", 0.1074, 0.6304, 0.6349], ["Si", 0.4427, 0.4112, 0.936], ["Al", 0.3178, 0.0621, 0.004], ["O", 0.5447, 0.0325, 0.2375]]}, "run_times": ["r²SCAN and HSE06 on the channel in our DFT code, 2 runs (3 to 12 atoms): 10 to 58 s each on 16 vCPUs (AMD EPYC).", "melt, quench and vibrations of the glass with PET-MAD, 6 runs (124 atoms): 2,225 to 3,241 s each on 4 vCPUs (AMD EPYC).", "r²SCAN relaxation of the glass in our DFT code, 6 runs (124 atoms): 115 to 308 s each on 16 vCPUs (AMD EPYC, Intel Xeon).", "levels of the glass in our DFT code, once with HSE06 and twice with dielectric-dependent PBE0, 6 runs (124 atoms): 202 to 381 s each on 16 vCPUs (AMD EPYC, Intel Xeon).", "melt and quench of the film with PET-MAD, 16 runs (157 atoms): 2,456 to 3,215 s each on 4 vCPUs (AMD EPYC).", "relaxation of the sheet on the film with PET-MAD and D3, 16 runs (193 atoms): 375 to 791 s each on 4 vCPUs (AMD EPYC).", "r²SCAN+rVV10 relaxation of the stack in our DFT code, 16 runs (193 atoms): 83 to 189 s each on 16 vCPUs (AMD EPYC, Intel Xeon)."]}